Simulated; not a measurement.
{"material": "amorphous SiO₂/largely crystalline HfO₂ with an oxide layer of 75% Be and 25% Li", "family": "dipole layers between amorphous silica and largely crystalline hafnia", "design": {"dopant": "Li", "codopant": "Be", "share": 75}, "added_cations_1e14_per_cm2": {"Be": 5.44, "Li": 1.81}, "method": "Learned potentials made this structure. NEP89 quenched the two films, and PET-MAD relaxed them, and then, with every mass set to 25 u, melted the middle of the stack at 5000 K, held it at 3200 K for 4.5 ps, cooled it to 1400 K in 9 ps and then to 100 K, and relaxed it. r²SCAN at 500 eV (PAW, Γ point, dipole correction) then relaxed it for up to 12 steps, towards 0.12 eV/Å. Atoms tagged 0 stayed where the potentials put them, and those tagged 2 moved as one body. The undoped stacks' and crystalline oxides' values were calculated beforehand in the DFT code, with the same PAW files. A threshold shift is the vacuum step of a blank, which is the same stack with a layer of HfO₂, less this stack's.", "check_against_measurements": "This method missed its check: for six elements, differences between mean shifts were 0.32 V off, where 0.25 was allowed and predicting no change gives 0.44. That supports a large change's direction, and not its size. The other quantities are unchecked. No measured shift was compared for Be. No measured shift was compared for Li.", "limits": "There is no silicon channel, gate metal or fixed charge, and the layer was put at the interface by hand. The potentials have no explicit long-range electrostatics. PET-MAD's energies favour large dipoles more than r²SCAN's do, so it probably exaggerates differences between layers. The slab's free faces can set its gap. The melt's height is fixed by an assumed volume for each oxide, which the added thickness mostly repeats.", "note": "This is one small glass. Its step scatters from glass to glass by 0.6 to 1.2 V, depending on the layer, so only the mean of many is a prediction. A state's shares are as the DFT code divides it among the atoms, and another division would give other shares.", "zero_of_the_shifts": "The blank only adds HfO₂ to HfO₂, which should shift nothing, yet its vacuum step lies 0.26 ± 0.05 V from that of the stack with no layer, for an unknown cause. So the zero of these shifts is unsure by about that much, and those from the blank were mostly more negative than the measured ones. This layer's mean shift is negative from the blank and positive from the stack with no layer, so the calculation doesn't show which way it moves a threshold.", "threshold_shift_of_all_cells_V": {"mean": -0.21, "standard_error": 0.079, "cells": 128, "mean_from_the_stack_with_no_layer": 0.055}, "r2SCAN": {"vacuum_step_hafnia_less_silica_eV": -0.852, "slab_gap_eV": 4.33, "highest_filled_state_shares": {"O": 0.96, "Si": 0.0, "Hf": 0.04, "Be": 0.0, "Li": 0.0}, "lowest_empty_state_shares": {"O": 0.46, "Si": 0.01, "Hf": 0.47, "Be": 0.02, "Li": 0.03}, "threshold_shift_V": -0.808, "largest_force_left_eV_per_angstrom": 0.077, "dopants": {"Be": {"effective_coordination_number": 3.14, "oxygen_bond_angstrom": 1.56, "share_of_its_oxygens_on_Si": 0.53, "share_of_its_oxygens_on_Hf": 0.47}, "Li": {"effective_coordination_number": 3.16, "oxygen_bond_angstrom": 1.948, "share_of_its_oxygens_on_Si": 0.57, "share_of_its_oxygens_on_Hf": 0.57}}, "Si_O_Si_bridges": 42, "oxygens_on_one_Si": 12, "O_O_bonds": 0}, "structure_from_the_learned_potentials": {"cell_angstrom": [10.5, 10.5, 28.0], "elements": "O O O O O O Si O O O O Si O Si O O O O O O Si Si O O O Si O O Si Si O O Si O O O Si Si O O O Si O Si O Si O O O O O Si Si Si O O Si Si O Si O Si O Si O O O Si O O O Si O Hf Hf O O Hf O Hf Hf O O Hf O O Hf O O O O O Hf Hf Hf O O O O O O Hf O Hf O O O Hf O Hf O Hf Hf Hf O O Hf O O O O O O Hf O O O O O O O O Hf O O O Hf Hf O O Hf Hf O O Be O Be O Be Be Be O Li Be O O O O Li", "tags": "011100101001001010101011100101000010110010110100011001110010010011011101122211221122222221111111222122221222111221111121211112221121122121222111111111111111111", "positions_angstrom": [[5.513, 0.102, 5.782], [9.741, 0.599, 10.142], [10.408, 6.288, 12.408], [6.3, 7.125, 10.514], [1.048, 9.253, 6.546], [4.401, 6.578, 8.67], [4.38, 3.352, 9.948], [0.268, 1.223, 5.741], [7.048, 2.381, 11.35], [9.171, 1.807, 7.727], [7.974, 6.078, 5.613], [8.966, 6.67, 15.486], [6.774, 4.021, 6.591], [9.333, 6.546, 8.355], [8.64, 0.542, 12.772], [2.059, 8.61, 8.859], [9.509, 8.855, 11.664], [5.366, 3.629, 8.673], [9.432, 6.732, 9.948], [2.837, 3.448, 9.233], [5.116, 7.687, 9.589], [8.251, 4.642, 6.391], [4.678, 4.37, 11.231], [8.103, 6.533, 12.174], [3.971, 4.395, 13.908], [6.03, 10.327, 8.796], [4.247, 4.987, 6.628], [6.391, 0.082, 10.326], [10.263, 1.562, 8.88], [2.462, 8.733, 10.394], [8.074, 7.434, 7.8], [4.642, 2.486, 6.374], [9.298, 1.867, 6.107], [9.106, 3.44, 5.669], [0.493, 0.564, 12.541], [2.879, 0.58, 6.281], [5.923, 1.257, 11.38], [1.489, 6.224, 11.798], [4.71, 0.629, 8.255], [7.489, 8.835, 5.686], [5.592, 0.56, 12.807], [4.408, 0.924, 6.666], [1.428, 7.646, 11.024], [2.076, 0.889, 12.112], [7.22, 0.104, 7.743], [5.113, 4.689, 12.801], [5.75, 8.758, 8.559], [9.016, 5.047, 7.781], [2.831, 7.26, 6.725], [1.934, 2.363, 11.454], [2.304, 10.21, 11.009], [1.318, 0.357, 6.661], [1.547, 7.996, 7.452], [1.589, 3.42, 10.278], [2.648, 6.367, 12.822], [1.435, 4.912, 10.876], [7.268, 7.373, 6.366], [4.265, 6.544, 7.048], [4.475, 10.15, 17.23], [5.257, 3.793, 7.06], [1.049, 0.831, 8.198], [6.562, 7.179, 12.109], [5.643, 7.14, 6.406], [7.098, 10.354, 6.131], [4.579, 1.902, 10.669], [4.013, 8.324, 10.598], [0.276, 7.023, 7.734], [9.673, 0.018, 11.655], [9.187, 8.107, 14.839], [0.235, 2.973, 9.524], [8.124, 0.929, 5.469], [9.412, 7.249, 11.456], [2.191, 4.76, 18.991], [0.357, 1.905, 22.1], [0.358, 7.16, 22.099], [5.61, 3.058, 22.522], [6.682, 4.62, 16.106], [5.628, 3.422, 17.088], [9.111, 8.31, 22.523], [9.108, 9.745, 20.995], [2.042, 3.724, 15.823], [5.684, 7.28, 18.354], [2.102, 8.308, 22.525], [7.357, 7.162, 22.104], [7.357, 0.656, 20.514], [3.857, 0.656, 20.512], [2.108, 4.494, 21.002], [5.608, 8.309, 22.531], [9.108, 5.868, 22.472], [5.661, 4.681, 18.782], [3.786, 4.345, 16.957], [7.189, 2.278, 17.754], [1.876, 7.606, 16.157], [1.119, 0.36, 16.303], [4.053, 0.492, 15.091], [9.007, 4.756, 18.828], [7.361, 3.382, 20.707], [3.858, 5.907, 20.517], [0.361, 5.899, 20.519], [0.666, 3.932, 17.1], [0.359, 3.373, 20.71], [3.857, 7.158, 22.103], [5.605, 0.618, 22.469], [2.106, 9.743, 20.993], [2.06, 5.739, 15.232], [0.357, 8.623, 20.7], [2.11, 5.866, 22.473], [5.609, 4.498, 20.998], [2.452, 9.571, 15.446], [5.481, 8.607, 16.74], [6.749, 8.625, 12.728], [5.607, 9.746, 20.999], [9.111, 4.496, 21.001], [7.415, 6.045, 18.418], [0.452, 9.001, 16.773], [9.718, 0.84, 15.652], [7.569, 1.218, 16.257], [2.715, 1.732, 16.114], [2.106, 3.055, 22.53], [10.265, 6.504, 16.516], [3.858, 3.381, 20.713], [1.475, 0.511, 18.235], [5.289, 9.382, 14.781], [3.798, 5.945, 18.275], [5.471, 6.294, 12.867], [9.106, 0.615, 22.467], [3.858, 8.63, 20.714], [0.357, 0.649, 20.515], [8.688, 5.38, 14.531], [9.386, 10.126, 18.759], [7.356, 5.908, 20.519], [7.351, 9.722, 16.767], [9.062, 8.702, 17.351], [9.108, 3.057, 22.527], [5.606, 5.867, 22.471], [5.604, 1.742, 15.739], [7.358, 1.912, 22.096], [0.361, 5.493, 18.328], [7.357, 8.63, 20.712], [2.106, 0.613, 22.466], [3.856, 1.908, 22.098], [9.69, 2.105, 13.862], [7.72, 6.992, 16.547], [1.913, 6.992, 18.039], [9.184, 5.208, 13.043], [8.101, 2.707, 14.915], [5.839, 9.66, 13.348], [2.994, 0.847, 13.4], [7.444, 4.205, 14.784], [7.57, 3.358, 12.313], [3.011, 5.586, 14.029], [8.918, 7.381, 18.781], [3.408, 0.672, 18.455], [0.178, 0.393, 19.009], [9.085, 3.698, 12.612], [0.873, 2.906, 14.404], [3.886, 7.297, 16.539], [6.558, 4.065, 13.288], [8.419, 9.158, 13.567]]}, "structure_after_r2SCAN": {"cell_angstrom": [10.5, 10.5, 28.0], "elements": "O O O O O O Si O O O O Si O Si O O O O O O Si Si O O O Si O O Si Si O O Si O O O Si Si O O O Si O Si O Si O O O O O Si Si Si O O Si Si O Si O Si O Si O O O Si O O O Si O Hf Hf O O Hf O Hf Hf O O Hf O O Hf O O O O O Hf Hf Hf O O O O O O Hf O Hf O O O Hf O Hf O Hf Hf Hf O O Hf O O O O O O Hf O O O O O O O O Hf O O O Hf Hf O O Hf Hf O O Be O Be O Be Be Be O Li Be O O O O Li", "tags": "011100101001001010101011100101000010110010110100011001110010010011011101122211221122222221111111222122221222111221111121211112221121122121222111111111111111111", "positions_angstrom": [[5.513, 0.102, 5.782], [9.703, 0.589, 10.089], [10.33, 6.286, 12.376], [6.245, 7.08, 10.497], [1.048, 9.253, 6.546], [4.401, 6.578, 8.67], [4.361, 3.351, 9.932], [0.268, 1.223, 5.741], [6.953, 2.411, 11.292], [9.171, 1.807, 7.727], [7.974, 6.078, 5.613], [8.644, 6.699, 15.305], [6.774, 4.021, 6.591], [9.333, 6.546, 8.355], [8.515, 0.543, 12.647], [2.059, 8.61, 8.859], [9.395, 8.846, 11.584], [5.366, 3.629, 8.673], [9.402, 6.7, 9.944], [2.837, 3.448, 9.233], [5.087, 7.7, 9.584], [8.251, 4.642, 6.391], [4.591, 4.39, 11.2], [8.016, 6.521, 12.144], [3.8, 4.388, 13.85], [6.03, 10.327, 8.796], [4.247, 4.987, 6.628], [6.378, 0.086, 10.32], [10.263, 1.562, 8.88], [2.437, 8.763, 10.394], [8.074, 7.434, 7.8], [4.642, 2.486, 6.374], [9.298, 1.867, 6.107], [9.106, 3.44, 5.669], [0.399, 0.508, 12.478], [2.879, 0.58, 6.281], [5.86, 1.26, 11.35], [1.419, 6.262, 11.781], [4.71, 0.629, 8.255], [7.489, 8.835, 5.686], [5.52, 0.56, 12.758], [4.408, 0.924, 6.666], [1.386, 7.7, 11.036], [1.96, 0.909, 12.062], [7.22, 0.104, 7.743], [4.966, 4.691, 12.78], [5.75, 8.758, 8.559], [9.016, 5.047, 7.781], [2.831, 7.26, 6.725], [1.838, 2.393, 11.436], [2.267, 10.252, 10.954], [1.318, 0.357, 6.661], [1.547, 7.996, 7.452], [1.567, 3.454, 10.25], [2.55, 6.418, 12.843], [1.415, 4.958, 10.836], [7.268, 7.373, 6.366], [4.265, 6.544, 7.048], [4.182, 10.06, 17.058], [5.257, 3.793, 7.06], [1.049, 0.831, 8.198], [6.468, 7.157, 12.093], [5.643, 7.14, 6.406], [7.098, 10.354, 6.131], [4.517, 1.896, 10.639], [3.99, 8.349, 10.596], [0.276, 7.023, 7.734], [9.595, -0.006, 11.588], [8.972, 8.089, 14.615], [0.22, 2.993, 9.487], [8.124, 0.929, 5.469], [9.327, 7.241, 11.44], [1.801, 4.726, 18.736], [-0.073, 1.926, 21.854], [-0.072, 7.181, 21.852], [5.18, 3.079, 22.275], [6.484, 4.639, 16.123], [5.315, 3.392, 16.954], [8.681, 8.331, 22.276], [8.678, 9.766, 20.748], [1.716, 3.651, 15.754], [5.291, 7.219, 18.118], [1.672, 8.329, 22.278], [6.927, 7.182, 21.857], [6.927, 0.677, 20.267], [3.426, 0.677, 20.265], [1.677, 4.515, 20.755], [5.178, 8.33, 22.284], [8.678, 5.888, 22.225], [5.258, 4.666, 18.591], [3.47, 4.304, 16.759], [6.814, 2.268, 17.715], [1.533, 7.569, 15.935], [0.836, 0.294, 16.144], [3.825, 0.46, 15.049], [8.615, 4.768, 18.59], [6.931, 3.403, 20.46], [3.427, 5.928, 20.27], [-0.07, 5.92, 20.272], [0.231, 3.859, 16.902], [-0.071, 3.394, 20.463], [3.427, 7.179, 21.856], [5.174, 0.639, 22.222], [1.676, 9.764, 20.747], [1.699, 5.62, 15.087], [-0.073, 8.644, 20.454], [1.68, 5.886, 22.226], [5.179, 4.519, 20.751], [2.136, 9.531, 15.262], [5.173, 8.513, 16.506], [6.597, 8.621, 12.676], [5.177, 9.767, 20.753], [8.681, 4.517, 20.754], [7.024, 6.009, 18.143], [0.146, 8.958, 16.621], [9.418, 0.766, 15.538], [7.329, 1.221, 16.246], [2.463, 1.664, 16.091], [1.675, 3.076, 22.283], [9.897, 6.505, 16.363], [3.428, 3.402, 20.466], [1.15, 0.408, 18.092], [4.936, 9.294, 14.589], [3.423, 5.928, 18.05], [5.385, 6.281, 12.867], [8.676, 0.636, 22.22], [3.428, 8.65, 20.467], [-0.073, 0.67, 20.269], [8.424, 5.357, 14.434], [8.983, 10.219, 18.46], [6.926, 5.929, 20.272], [7.0, 9.719, 16.531], [8.719, 8.725, 17.135], [8.678, 3.078, 22.28], [5.176, 5.888, 22.225], [5.376, 1.724, 15.628], [6.928, 1.933, 21.85], [-0.02, 5.452, 18.106], [6.926, 8.651, 20.466], [1.676, 0.634, 22.219], [3.426, 1.929, 21.851], [9.43, 2.066, 13.804], [7.344, 7.065, 16.276], [1.566, 6.954, 17.806], [8.998, 5.198, 12.981], [7.89, 2.714, 14.909], [5.612, 9.63, 13.241], [2.883, 0.884, 13.339], [7.239, 4.195, 14.77], [7.407, 3.391, 12.275], [2.809, 5.537, 14.014], [8.454, 7.425, 18.544], [3.063, 0.675, 18.239], [-0.196, 0.405, 18.782], [8.917, 3.698, 12.572], [0.677, 2.715, 14.317], [3.533, 7.24, 16.279], [6.379, 4.019, 13.278], [8.199, 9.256, 13.473]]}, "run_times": ["melt and quench of 2 cells with the learned potential PET-MAD, 64 runs (159 atoms): 2,230 to 5,603 s each on 4 vCPUs (AMD EPYC, Intel Xeon).", "r²SCAN relaxation, 128 runs (159 atoms): 107 to 1,411 s each on 16 vCPUs (AMD EPYC, Intel Xeon).", "HSE06 single point, 4 runs (159 atoms): 487 to 757 s each on 16 vCPUs (AMD EPYC, Intel Xeon)."]}